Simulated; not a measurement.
{"formula": "Y2PdGa", "space_group": "P4/mmm", "property": "optical response and colour of a metal", "method": {"name": "r²SCAN", "program": "dft", "known_error": "In our tests on 21 metals, its reflectance near 633 nm missed the measured one by 4 percentage points in the median, but by 19 to 28 in copper, TiN and AuAl₂, and in an earlier test by 38 in VN."}, "notes": ["The spectrum is that of independent particles, without local fields or spin–orbit coupling. The free electrons' damping isn't calculated, but taken as 0.1 eV. The transitions between bands are smeared by 0.1 eV, and their lifetimes, which would smooth peaks and dips, are left out.", "A reflectance is a flat surface's at normal incidence, and the colour is that of its mirror reflection in daylight. They and ε are means over polarisations. The film is free-standing and has that mean ε, and the sunlight is AM1.5G. The sphere is far smaller than the wavelength, and a value for a range is a mean over photon energy.", "The lowest plasmon is taken as the first energy at which ε₁ rises through zero with an ε₂ under 2, or under 5 if that zero is sharp. The strongest peak of energy loss can lie far higher. Over 8 eV ε₁ often grazes zero, so the plasmon can be many eV wide, and another zero could have counted. Its energy hasn't been tested against measurement."], "values": {"unscreened_plasma_energy_of_free_electrons_eV": 3.87, "least_unscreened_plasma_energy_over_polarisations_eV": 3.3, "polarisation_of_plasmon_and_onset": "across c", "lowest_plasmon_eV": 11.54, "interband_onset_eV": null, "reflectance_percent": {"450 nm": 44, "550 nm": 52, "633 nm": 55, "650 nm": 55}, "permittivity_at_633_nm": {"ε1": -2.6, "ε2": 17}, "interband_ε2": {"0.5 eV": 68, "0.75 eV": 44, "1 eV": 30, "1.25 eV": 24, "1.5 eV": 23, "2 eV": 17, "3 eV": 9.8, "5 eV": 8.0}, "plasmonic_quality_−ε1/ε2_at_633_nm": 0.15, "colour_CIELAB": {"L*": 78, "a*": -1, "b*": 8, "C*": 8}, "sunlight_absorbed_by_an_opaque_piece_percent": 43, "daylight_through_a_10_nm_film_percent": 30, "width_of_hyperbolic_range_eV": 0.0, "absorption_of_a_small_sphere_in_water_um2_per_um3": {"400 to 700 nm": 20, "700 to 1350 nm": 6.1}, "mean_interband_ε2_from_800_to_2500_nm": 35}, "structure": {"cell": {"a": 3.526, "c": 7.124}, "sites": [["Y", "2g", 0, 0, 0.2423], ["Pd", "1c", 0.5, 0.5, 0], ["Ga", "1d", 0.5, 0.5, 0.5]], "relaxed_in": "r²SCAN", "starting_structure": "a calculated one from the Alexandria database"}, "ground_state": {"method": "r²SCAN", "program": "dft", "energy_above_hull_meV_per_atom": 71, "magnetic_order": "none"}, "notes_on_the_results": {"notes": ["The free electrons' plasma energy is 3.87 eV (4.1 across c and 3.3 along c). The plasmon is given for light polarised across c, where the crystal conducts best. That polarisation's ε₁ first rises through zero at 2.84 eV, but with an ε₂ of 9.3 that is too damped to count as a plasmon. The lowest zero that is sharp, or has little loss, is the plasmon at 11.54 eV.", "For light polarised across c, the ε₂ of the transitions between bands is already over 1 at 0.3 eV, the lowest energy that is looked at, so no onset is given. A clear window, in which it stays under 1 just above the plasmon, is looked for only where the plasmon lies under 5 eV.", "At 633 nm, by axis, ε is −4.7 + 16i across c and 1.5 + 19i along c. Depending on the polarisation, it reflects 57% across c and 51% along c, a contrast of 5 points by the unrounded values.", "The absorption of a small sphere of it in water has no strong, clear peak between 0.5 and 5 eV, but rises to 65 μm² per μm³ by 5 eV. The sphere's plasmon needs ε₁ near −3.5 and a small ε₂.", "From 2.84 eV to 3.79 eV, ε₁ is negative for one polarisation and positive for another, and that is the widest of several such stretches. But to count as hyperbolic it has to be larger in size than ε₂ in both, and no such range is 0.05 eV wide. Within that stretch it comes nearest at 3.40 eV, where ε is 1.9 + 11i across c and −2.2 + 10i along c.", "The remaining notes are on the crystal's structure and ground state.", "Another structure of this formula, one from Alexandria in space group P2_1/m, lies 25 meV per atom below the crystal."]}, "run_times": {"this_property": ["r²SCAN single point with independent-particle optics (4 atoms, 648 k-points, 324-point k-mesh for the optics, 69 bands, k·p interpolation between the k-points): 41 s on 4 vCPUs (Intel Xeon)."]}}